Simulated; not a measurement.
{"formula": "AgAl0.75Ga0.25Se2", "space_group": "I-42d", "property": "random alloy", "of": {"alloy": "AgAl1-xGaxSe2", "x": 0.25}, "method": {"name": "r²SCAN on a special quasirandom cell of 96 atoms, at 0 K and without the entropy of mixing; the gap is HSE06's without spin–orbit coupling, self-consistent on one k-point, plus what a dense mesh adds in the end members, and with degenerate band edges averaged", "program": "The DFT code, and icet 4.0 for the arrangement", "known_error": "In our tests on 14 alloys of tetrahedral semiconductors, the gap (with spin–orbit coupling, where that was calculated) was on average 0.2 eV narrower than the measured one (mostly at low temperature); outside the nitrides the bowing was on average 0.1 eV off, and usually too small; and six alloys' interaction parameters lay on average 0.03 eV from those fitted to phase diagrams, usually above."}, "notes": ["The gap with spin–orbit coupling is HSE06's, less the 0.03 eV that the coupling takes from the end members' gaps in r²SCAN, in proportion.", "The distances are means over each shared site's 4 nearest atoms.", "The formation energy is relative to fcc Ag, fcc Al, α-Ga and trigonal Se."], "values": {"band_gap_eV": 2.04, "band_gap_with_spin_orbit_eV": 2.01, "gap_type": "direct", "valence_top_at": "Γ", "conduction_bottom_at": "Γ", "bowing_at_this_x_eV": 0.22, "end_members_gaps_in_this_structure_eV": {"AgAlSe2": 2.31, "AgGaSe2": 1.4}, "mixing_energy_meV_per_atom": 0.6, "interaction_parameter_eV_per_shared_site": 0.013, "formation_energy_eV_per_atom": -0.69, "density_g_per_cm3": 5.11, "volume_Å3_per_atom": 24.68, "volume_above_vegards_law_percent": 0.0, "mean_nearest_neighbour_distances_Å": {"Al–Se": 2.4, "Ga–Se": 2.42}}, "structure": {"cell": {"a": 6.007, "c": 10.943}, "sites": [["Ag", "4a", 0, 0, 0], [{"Al": 0.75, "Ga": 0.25}, "4b", 0, 0, 0.5], ["Se", "8d", 0.2862, 0.25, 0.125]], "relaxed_in": "r²SCAN", "starting_structure": "one between the relaxed AgAlSe2 and AgGaSe2, both begun in the structure of AgAlSe2, which is a measured one from the Crystallography Open Database"}, "ground_state": {"method": "r²SCAN", "program": "dft", "energy_above_hull_meV_per_atom": 1}, "notes_on_the_results": {"notes": ["The structure is the supercell's average, in AgAlSe2's symmetry, and the atoms lie up to 0.04 Å from its sites. A learned potential took the relaxation's first steps, and DFT finished it."]}, "run_times": {"this_property": ["r²SCAN single point, 2 runs (8 atoms): 7 s (200 k-points) and 8 s (75 k-points, spin-polarised) on 4 vCPUs (AMD EPYC).", "r²SCAN relaxation (8 atoms, 75 k-points, 3 steps): 5 s on 4 vCPUs (AMD EPYC).", "r²SCAN single point with band energies, 2 runs (8 atoms, 75 k-points): 4 s (bands at 3 k-points) and 8 s (bands at 49 k-points) on 4 vCPUs (AMD EPYC).", "The learned potential PET-MAD, first guess at the structure, which DFT may not use (8 atoms): 13 s on 4 vCPUs (Intel Xeon).", "r²SCAN single point, 5 runs (8 atoms): from 11 s (200 k-points) to 21 s (96 k-points) on 4 vCPUs (AMD EPYC), summing to 77 s.", "r²SCAN relaxation (8 atoms, 5×5×5 k-mesh, 4 steps): 15 s on 4 vCPUs (AMD EPYC).", "r²SCAN relaxation (96 atoms, 2×2×2 k-mesh, 4 steps): 2.3 min on 16 vCPUs (AMD EPYC).", "r²SCAN single point with band energies, 4 runs (8 atoms): from 9 s (12 k-points, bands at 4 k-points) to 21 s (5×5×5 k-mesh, bands at 70 k-points) on 4 vCPUs (AMD EPYC), summing to 50 s.", "r²SCAN single point with band energies (96 atoms, 1 k-point, bands at 9 k-points): 2.0 min on 16 vCPUs (AMD EPYC).", "The learned potential PET-MAD, relaxations of the shaken end members, with the choice of their supercell (96 atoms): 47 s on 4 vCPUs (AMD EPYC).", "HSE06 single point with band energies, 4 runs (8 atoms, bands at 4 k-points): from 21 s (12 k-points) to 28 s (75 k-points) on 16 vCPUs (AMD EPYC), summing to 93 s.", "icet and the learned potential PET-MAD, search for a special quasirandom structure, and its relaxation to start DFT from (96 atoms): 31 s on 4 vCPUs (AMD EPYC).", "r²SCAN+SOC single point with band energies, 2 runs (8 atoms, 12 k-points, bands at 4 k-points): 22 to 23 s each on 4 vCPUs (AMD EPYC).", "HSE06 single point with unfolded bands (96 atoms, 1 k-point, bands at 3 k-points): 37 min on 32 vCPUs (AMD EPYC).", "Together these used 22 vCPU-hours.", "Its runs, timed or not, include those on its pure end members."]}}